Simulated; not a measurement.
{"step": "NiCp(NO)* + H* → Ni(NO)* + CpH*", "covered_by": "H*, 3 in the cell, or 2.6 a nm²", "abbreviations": {"CpH": "cyclopentadiene, C5H6", "Cp": "cyclopentadienyl, C5H5"}, "face": "NiSi(111)", "about": "Part of a network of reactions for the thermal atomic layer deposition of NiSi on itself. The slab was cut from the crystal at rev-vdW-DF2's lattice (a = 5.156, b = 3.364, c = 5.600 Å), and is 8.2 Å thick, with its lowest 57% of atoms held and Ni and Si outermost. In rev-vdW-DF2 it had the lowest surface energy, by only 1 to 3%, of 39 endings of 9 low-index faces that aren't polar, each in its smallest cell, at chemical potentials midway between those of the film's equilibria with its two neighbouring solids. In rev-vdW-DF2's tests of this slab with Cl, CO and an adatom, a finer k-mesh than the energies' moved an energy of adsorption by up to 0.01 eV (0.8%), a wider cell (where the site was the same) by 0.009 eV (0.7%), and more held layers by 0.03 eV (2.3%), where the percentages are of those energies' mean size.", "method": "Plane-wave PAW DFT in our DFT code. rev-vdW-DF2 made the structures and vibrations, from starts that learned potentials proposed, and r²SCAN+rVV10, optB88-vdW and RPBE are single points on those structures. optB88-vdW is close kin to rev-vdW-DF2, so their agreement shows little. RPBE has no dispersion, so it binds large fragments too weakly, to the slab and to each other. A star marks what is adsorbed. Energies are electronic, with no zero-point energy unless they say so. PET-MAD ran with D3 dispersion. The slab is Ni42Si48, with its lowest 51 atoms held, in a cell of 1.16 nm² by 25 Å, with a dipole correction. Its k-mesh is 2×2 shifted for structures and 3×3 shifted for energies, which are extrapolated from a Gaussian smearing of 0.2 eV. Each energy had a search for lower electronic states. rev-vdW-DF2's also tested for a magnet, and the other methods have spin only where it found one. In a bond or a structure the slab's atoms are marked (s) and the layer's (l), and z is from the slab's highest atom under the layer alone. Atoms count as bonded within 1.22 times the sum of their covalent radii plus 0.1 Å, and hollows of different stacking aren't told apart. Wavenumbers are with the slab held still, so by the reduced mass the stretch of a bond to one of its atoms is too low, by up to about half where that atom is much the lighter. The layer is held still too, so the stretch of a heavy atom's bond to one of its light atoms can be several times too low. The layer's copies are spectators, and whatever the equation names is added to them. Every structure has that same count, which stay whole on the slab but are arranged anew, and its energy is taken against the layer alone, as its own search arranged it, which needn't be the lowest way. What is added can squeeze the spectators into the rest of a small cell, which can cost more than on a wide face at this coverage. Only a metal atom that is added, bare or in a complex, may bond to spectators, and not if one of its ligands is their like. Any other bond to one counts as another species, and so as another step. Whether such a layer would form, or last at a process's temperature, isn't tested here. Each reactant and product is at its lowest found, in a cell of its own with the whole layer. But NiCp(NO)* was sought by landing the free molecule, so a lower form may lie behind a barrier. A path may pass through such a form, and the values still count from the given one.", "the_layer_alone_in_rev-vdW-DF2": {"copies_by_their_bonds": {"H to 1 Si": 3}}, "search": "The learned potential PET-MAD began 64 scans, and refined the lowest. DFT tried 4 of its lowest paths, and a lower one may exist. Moves between sites, of the spectators too, are taken to be faster than the step.", "known_errors": ["Against 15 barriers of small molecules on Ru, Rh, Ir and NiAl, derived from measurements (three are those of functionals that match molecular beams, one of them RPBE), the mean absolute error was 0.41 eV (46% of the mean size) in rev-vdW-DF2, 0.50 (55%) in r²SCAN+rVV10, 0.35 (39%) in optB88-vdW and 0.16 (18%) in RPBE. On average rev-vdW-DF2 put the 7 from the gas 0.56 eV (77%) too low, the 5 splittings on the surface 0.29 eV (31%) too low and the 3 recombinations 0.28 eV (22%) too high. In rev-vdW-DF2, 29 differences between them of over 0.2 eV (0.87 on average) were 58% off, and 86% had the right sign. So rev-vdW-DF2 missed our pass mark (0.2 eV and 25%, with differences under 50% off and 85% right in sign). RPBE met it. Trends between faces are barely tested. No measured case had a halogen, a precursor or a large ligand, or was on Mo or a silicide.", "In all 26 whole reactions that were checked against tabulated enthalpies (of metal halides, carbonyls and RuO₄), all four methods put the way from the gaseous precursor to the film too far uphill, by a mean 1.6 to 1.9 eV a molecule (47% to 57% of the mean size). Their spread doesn't show this error, and how it's shared among the steps is unknown.", "That check is of clean faces. Among spectators only two values were checked, water's binding among O on Ru and CO's barrier to burning among O on Rh (with 0.44 of a layer, against the measured 0.5), and the mean absolute error was 0.18 eV (20% of the mean size) in rev-vdW-DF2, 0.33 (37%) in r²SCAN+rVV10, 0.18 (21%) in optB88-vdW and 0.27 (30%) in RPBE. These are too few for a pass.", "A lower arrangement may exist. A fragment that is no step's reactant has seldom had such a start.", "Of 161 random states and tops on covered faces, a search twice as long from another seed found one lower by over 0.1 eV for 29 (18%), by 1.12 eV at most, and only a higher one for 25. It found one for 1 of the 2 that had none.", "In 14 random cases with no spin in the narrower cells, VASP's r²SCAN+rVV10 gave the saddles' heights over their two ends within 0.008 eV of this program's on average (1.0% of their mean size), and 0.04 eV at worst."], "outcome": "On the lowest proposed path DFT couldn't converge this step's saddle, so the barrier is only an estimate, which may be too high or too low. The top is no stationary point: DFT relaxed it with its reacting coordinates held where PET-MAD's path was highest, and with springs on any other bond within the adsorbate that was about to part. ", "in_rev-vdW-DF2": {"apart": {"NiCp(NO)*": "Ni to 1 Ni and 2 Si; N to 1 Ni and 1 Si; O to 1 Si", "H*": "H to 1 Si"}, "at_the_top": {"bonds_to_the_slab_Å": {"Ni1–Si(s)": [2.25, 2.25, 2.27, 2.31], "Ni1–Ni(s)": [2.32, 2.37, 2.41, 2.57, 2.74], "C10–Si(s)": [2.0], "N12–Si(s)": [1.74, 2.31], "N12–Ni(s)": [2.02], "O13–Si(s)": [1.67], "H14–Si(s)": [1.65]}, "own_bonds_Å": {"C2–C4": 1.41, "C4–C6": 1.41, "C6–C8": 1.4, "C2–C10": 1.49, "C8–C10": 1.5, "Ni1–N12": 2.19, "N12–O13": 1.6}, "bader_charge_e": -3.21, "bader_charges_e": {"Ni1": -0.4, "C2": -0.04, "C4": 0.01, "C6": -0.02, "C8": -0.13, "C10": -0.51, "N12": -1.06, "O13": -1.02}, "work_function_eV": {"the_layer_alone": 4.91, "with_it": 4.4}, "wavenumbers_cm-1": "732i 152i 75 88 135 166 169 176 236 248 278 297 316 351 538 610 613 644 649 737 777 801 825 853 887 897 926 977 1047 1067 1070 1197 1245 1296 1351 1416 1443 2977 3076 3090 3113 3135", "to_the_nearest_spectators_Å": ["H9–H(l) 2.42", "H7–H(l) 2.55", "O13–H(l) 3.93"]}}, "notes": ["The clean face's top is no saddle.", "Past the top further bonds part, to give Ni* + CpH* + N* + O*, so the path doesn't end at the equation's products."], "run_times": ["a search for a fragment's layers with the learned potential PET-MAD (117 atoms): 1,780 s on 16 vCPUs (AMD EPYC).", "anneals by molecular dynamics, and relaxations with a learned potential, and not DFT (93 atoms): 86 s on one shared H100.", "relaxations with a learned potential, and not DFT (93 atoms): 1 s on one shared H100.", "rev-vdW-DF2 relaxation of a slab in our DFT code, 5 runs (93 atoms): 55 to 66 s each on 16 vCPUs (AMD EPYC).", "rev-vdW-DF2 single point on a slab in our DFT code, with a search for lower electronic states, 4 runs (93 to 107 atoms): 27 to 348 s each on 16 vCPUs (AMD EPYC).", "a search for a fragment's poses with the learned potential PET-MAD (103 atoms): 1,452 s on 16 vCPUs (AMD EPYC).", "a search for a step's saddles with the learned potential PET-MAD, 2 runs (104 to 107 atoms): 4,404 to 6,141 s each on 16 vCPUs (AMD EPYC).", "a search for a fragment's poses among spectators with the learned potential PET-MAD (106 atoms): 858 s on 16 vCPUs (AMD EPYC).", "rev-vdW-DF2 search for a saddle and its ends in our DFT code, with the learned potential PET-MAD choosing the steps (107 atoms): 2,692 s on 16 vCPUs (AMD EPYC).", "r²SCAN+rVV10 single point on a slab in our DFT code, with a search for lower electronic states, 2 runs (93 to 107 atoms): 188 to 229 s each on 16 vCPUs (AMD EPYC, Intel Xeon).", "optB88-vdW single point on a slab in our DFT code, with a search for lower electronic states, 2 runs (93 to 107 atoms): 70 to 107 s each on 16 vCPUs (AMD EPYC, Intel Xeon).", "RPBE single point on a slab in our DFT code, with a search for lower electronic states, 2 runs (93 to 107 atoms): 46 to 58 s each on 16 vCPUs (Intel Xeon).", "rev-vdW-DF2 force constants of an adsorbate by finite differences in our DFT code, 3 runs (107 atoms): 470 to 531 s each on 16 vCPUs (AMD EPYC, Intel Xeon)."]}